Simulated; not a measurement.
{"formula": "LiSi2B", "space_group": "P4_2/nmc", "property": "large polarons", "method": {"name": "r²SCAN, by Fröhlich's model and Feynman's solution of it, from the band masses, the Born charges and the vibrations at Γ", "program": "dft", "known_error": "In our tests on six simple semiconductors and halides, the electrons' coupling lay within 20% of the value that follows from measurements in five (listed by Devreese, arXiv:cond-mat/0004497) and was half of it in CuCl (whose measured phonon we took from memory), and holes, edges of d or f bands and compounds of Pb, Bi or Po weren't tested."}, "notes": ["Masses are in electron masses, at the polar phonons' energy from each band edge, and α is the Fröhlich coupling. The model leaves out short-range forces, which can trap a carrier whatever its α.", "Here k is in the reciprocal vectors of the cell that is given.", "The remaining notes are on the crystal's structure and ground state.", "The gap in r²SCAN is typically 20 to 30% too narrow, by our tests."], "caution": "Some of these results are doubtful; see the notes after them.", "values": {"electron_frohlich_coupling": 0.167, "electron_polaron_binding_meV": 8.9, "electron_polaron_mass_m_e": 0.51, "hole_frohlich_coupling": 0.123, "hole_polaron_binding_meV": 6.5, "hole_polaron_mass_m_e": 0.27, "mean_longitudinal_polar_phonon_meV": 53}, "structure": {"origin_choice": 2, "cell": {"a": 6.821, "c": 8.825}, "sites": [["Li", "8g", 0.25, 0.5037, 0.077], ["Si", "8g", 0.25, 0.0692, 0.3639], ["Si", "8g", 0.25, 0.5668, 0.6203], ["B", "8f", 0.5083, 0.4917, 0.25]], "relaxed_in": "r²SCAN", "starting_structure": "a calculated one from the Materials Project"}, "ground_state": {"method": "r²SCAN", "program": "dft", "energy_above_hull_meV_per_atom": 5, "magnetic_order": "none"}, "notes_on_the_results": {"notes": ["ε∞ is 14.61 and ε₀ is 18.5, and 1/ε∞ − 1/ε₀, as a mean over directions, is 0.0143. The longitudinal polar modes that screen most lie between 34 and 86 meV.", "Electrons, at a point near k = (0.43, 0, 0.24): the conductivity mass is 0.49, and α uses ⟨√m⟩² = 0.52. Summed over the polar modes, α is 0.17, and with a mean phonon of 53 meV the length √(ħ/2mω) is 11.7 Å. The polaron is bound by 8.9 meV, and its mass is 0.51. Another valley at Γ, 0.12 eV further from the gap, is left out.", "Holes, at Γ: the conductivity mass is 0.27, and α uses ⟨√m⟩² = 0.27. Summed over the polar modes, α is 0.12, and with a mean phonon of 53 meV the length √(ħ/2mω) is 16.3 Å. The polaron is bound by 6.5 meV, and its mass is 0.27.", "With so narrow a calculated gap, ε∞ and a light band's mass can be far off, and the polarons' values with them."]}, "run_times": {"this_property": ["r²SCAN DFPT Γ-point phonons, permittivity and Born charges with their ground state (32 atoms, 64 k-points, further k-points of its own for the field's response): 92 s on 16 vCPUs (Intel Xeon).", "r²SCAN single point with band energies, 2 runs (32 atoms, 36 k-points): 14 s (bands at 49 k-points) and 19 s (bands at 197 k-points) on 16 vCPUs (Intel Xeon).", "r²SCAN single point with band energies, 6 runs (32 atoms, 36 k-points): from 9 s (bands at 1 k-point) to 22 s (bands at 10 k-points) on 4 vCPUs, summing to 88 s.", "Together these used 39 vCPU-minutes."]}}